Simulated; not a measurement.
{"film": "amorphous In–Ga–Zn oxide (In:Ga:Zn = 1:1:2)", "defect": "an added H₂ molecule", "series": "H₂ molecules in amorphous In–Ga–Zn oxide (In:Ga:Zn = 1:1:2), from site to site", "method": "Plane-wave PAW DFT in our DFT code, at the one k-point (¼, ¼, ¼) and at the film's own fixed lattice. r²SCAN found the structures, with the middle of a smooth cutoff at 330 eV in the searches and then at 540 eV. HSE06, DD-PBE0 and HISS are single points at those structures, at 510 eV. DD-PBE0 has 1/ε∞ = 0.28 of exact exchange, by the film's calculated ε∞, and HISS is a double range-separated hybrid. An even number of electrons was relaxed without spin, and then tested for a lower magnetic state in r²SCAN, but in the hybrids only at saddles with a narrow gap. \"HSE06, relaxed\" is no single point, but has each structure converged again in HSE06. At each charge DFT relaxed starting structures about the site, and for a full shell that stayed there a learned potential proposed more. The lowest form at the site was taken, which needn't be the lowest in the cell. Where hops were searched, it then settled, step by step, into any lower minimum that it reaches with its electrons kept, either over less than 0.2 eV or, if that minimum is no hop away, by a way no higher than its lowest hop. Values are for the settled form unless they say otherwise. Only intact H₂ was searched, and a split pair may lie lower. Its turning is treated as a harmonic vibration, which is crude in a wide void. A formation energy has the Fermi level at the conduction edge, counts O from ½O₂ and H from ½H₂ at rest, and has Kumagai and Oba's correction for a charge's images. A level (q/q′) is the Fermi level at which those charges tie. Levels are counted from the same method's conduction edge in the perfect cell, with its atoms at rest, so a negative one is in the gap and a positive one in the band. That edge is at Γ, from a 2×2×2 mesh. Electrons that spread over more than a quarter of the atoms are the band's, and give no value. Atoms' shares and charges, lengths and harmonic wavenumbers are r²SCAN's. A free energy adds the ideal gas and three modes for each atom that comes or goes, and no other change in the film's vibrations or edges. To see whether the glass itself had relaxed, each full shell's form was undone, with any missing O put back in the best of up to 25 holes. A form one hop away wasn't, and may include such a gain. It's the end of one of the lowest few hops, and others may end lower. In, Ga and Zn count as bonded to O within 2.65, 2.35 and 2.5 Å, and to H within 2.45, 2.2 and 2.25. A bond to O is broken or made if it passes that by 0.15 Å on both sides. Coordinates are in Å from the O, the vacant site, the H or the middle of two H.", "film's_making": "The film is modelled by 8 cubic, periodic and stoichiometric cells of 162 atoms, with no surface and no hydrogen of their own. A learned potential cooled each from a melt, at 30 K/ps from 1,900 to 700 K, at no pressure. Most compositions were cooled more slowly, but those like this one then tend to crystallise. r²SCAN relaxed the cells to zero pressure, though a cube keeps a shear stress of about 1 GPa, and aged them: it put a vacancy (neutral, and +2) or a proton at each O, or a hydride beside each metal atom, relaxed, undid that and relaxed again, and kept any form that was over 0.04 eV lower with no O–O or metal–metal bond. A wider search can still find lower ones. A sputtered or ALD film isn't made so, and its structure may differ.", "known_errors": "At 34 sites r²SCAN's search was repeated with twice the effort and another seed. Of their 60 forms, 49 kept their energy within 0.05 eV. Seven came out lower, by up to 0.4 eV (about 30% of r²SCAN's gap), and four higher, by up to 0.75. Forms in five compositions were relaxed again in cells eight times as large, in r²SCAN at the lower cutoff and with no new search. Some bare vacancies then gave their electrons to the band, and fell by 0.4 to 1.5 eV (30% of r²SCAN's gap or more), so the small cell can hold forms that a film wouldn't. They were all three neutral ones whose filled level lay within 0.3 eV of the conduction edge, three of 13 from there to 0.7, and seven of nine at +1 within 0.6, but none of 13 deeper forms. With electrons kept at the defect, 39 levels moved by 0.05 eV (root mean square; 4% of that gap), and 81 formation energies by 0.06, but 20 others, in which more than five atoms move over 0.5 Å, by 0.18 (15%). At the same structures, 16 r²SCAN levels differed in VASP by 0.04 eV, and 40 formation energies by 0.07 (root mean squares; 3 and 5% of the gap). From each method's conduction edge, 29 levels lay on average 0.57 eV higher in r²SCAN than in the RPA with G₀W₀'s edge, and 0.40 higher in HSE06 (19 and 14% of G₀W₀'s gap). DD-PBE0's and HISS's differed from the RPA's by 2 and 5% of it (root mean squares), though their gaps are 17% wider.", "lab_check": "We found no measured energy of H₂ in such a film, so that is unchecked. In crystalline ZnO, r²SCAN's harmonic H–H stretch was 1.4% under the one that measured lines imply.", "cell": {"atoms": "In18 Ga18 Zn36 O90", "side_Å": 12.79, "film's_density_g/cm³": 5.67}, "site": "cell 2, site 116, an O that was chosen beside its cell's widest void", "cell's_gap_eV": {"r²SCAN": 1.35, "HSE06": 2.46, "DD-PBE0": 3.45, "HISS": 3.37, "HSE06, relaxed": 2.51}, "charges": [{"charge": "0", "starting_structures": "33, of which 2 went to another place or bonding", "hydrogen_is": "one H on metal and a hydroxyl", "hydrogen": [{"nearest_O_Å": 2.551, "its_metals": "Zn at 1.61 Å (3 O)", "other_H_Å": 1.591, "Bader_charge_e": -0.45}, {"nearest_O_Å": 0.988, "next_O_Å": 2.45, "between_those_O_Å": 2.74, "nearest_O's_metals": "Zn at 1.98 Å (4 O), In at 2.27 Å (5 O), In at 2.31 Å (5 O)", "other_H_Å": 1.591, "Bader_charge_e": 0.56}], "from_the_chosen_site_Å": 3.03, "film's_change": {"furthest_move": "O by 0.63 Å", "move_over_0.5_Å": "1 O and 1 Zn", "bonds_broken": "1 Zn–O", "bonds_made": "1 In–O"}, "atoms_within_3.5_Å_xyz": "H 0.64 0.05 -0.47; H -0.64 -0.05 0.47; O -1.37 -0.41 1.03; Zn 0.49 -1.45 -1.02; O 0.00 1.76 1.98; O -1.44 -1.10 -1.96; O -2.03 1.71 -0.96; In -0.57 2.75 0.18; O 1.60 -0.79 2.23; O -0.06 -2.86 0.20; In -0.08 -2.01 2.09; Zn -1.37 0.92 -2.53; Ga 1.68 1.00 2.38; In -2.97 -0.74 -0.53; Zn -1.90 1.06 2.25; O 1.32 2.86 -0.61; O 1.79 -1.79 -2.40", "H's_wavenumbers_cm⁻¹": [3235, 1572, 1018, 988, 712, 560], "formation_energy_eV": {"r²SCAN": -0.17, "HSE06": -0.13, "DD-PBE0": -0.16, "HISS": -0.22, "HSE06, relaxed": -0.14}, "a_lower_form_one_hop_away": {"hop": "H moves among the metals", "barrier_in_r²SCAN_eV": 0.65, "formation_energy_eV": {"r²SCAN": -0.25, "HSE06": -0.18, "DD-PBE0": -0.23, "HISS": -0.34}}, "to_add_for_a_free_energy_eV": {"for its H, against 0.05 bar of H₂": {"100 °C": 0.73}}}], "notes": ["At charge 0, it settled outside the places or the bonding that were searched, and the values are for where it went."], "note_on_the_runs": "A run of rough relaxations has up to four, with the time of all and the steps of the longest.", "run_times": ["rough r²SCAN relaxations of a search, in our DFT code, 12 runs (162 to 164 atoms): 43 to 495 s each on 8 vCPUs (AMD EPYC).", "relaxations with a learned potential, and not DFT (164 atoms): 5 s on one shared H100.", "r²SCAN relaxation and single point, in our DFT code, 3 runs (162 to 164 atoms): 222 to 269 s each on 8 vCPUs (AMD EPYC).", "single points in HSE06, DD-PBE0, HISS, with the search for lower states, in our DFT code, 2 runs (162 to 164 atoms): 37 to 46 s each on one H200.", "HSE06 relaxation and single point, in our DFT code, 2 runs (162 to 164 atoms): 19 to 26 s each on one H200.", "r²SCAN force constants by finite differences, in our DFT code (164 atoms): 748 s on 8 vCPUs (AMD EPYC).", "the molecule H₂ in each method, in our DFT code (2 atoms): 43 s on one H200.", "single points in r²SCAN, HSE06, DD-PBE0, HISS, with the search for lower states, in our DFT code (162 atoms): 120 s on one H200.", "single points in HSE06, with the search for lower states, in our DFT code (162 atoms): 39 s on one H200."]}